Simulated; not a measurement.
{"material": "amorphous Si₇₆Na₂₄ oxide", "nominal_atomic_percent": {"Na": 9.09, "O": 62.12, "Si": 28.79}, "how_its_cells_were_made": "The learned potential PET-MAD-S 1.6 cooled 6 melts of about 100 atoms (starting temperature 3600 to 4400 K) at 79 to 96 K/ps, with its pressure corrected to DFT's, to 45% of their starting temperature, and then to 300 K in a few ps. VASP, in r²SCAN+rVV10 without spin, then relaxed each glass's atoms and volume at 0 K. Springs kept the hot anions from pairing. So fast a quench leaves more disorder than a real glass has, and the composition may really crystallise or unmix.", "cells": 6, "density": {"method": "The volume that VASP's r²SCAN+rVV10 gave after the learned potential's quench.", "known_error": "It was 4% from the measured density (root mean square) in 45 oxide glasses and dense films.", "caution": "Some of these results are doubtful; see the notes after them.", "g_per_cm3": 2.32, "notes_on_the_results": {"caution": ["In cell 6, 9.5% of the volume lies over 2.2 Å from any atom, where another cell of this glass has 2%. Such holes can put the density, the conductivity and the dielectric constants far under a dense film's."]}}, "thermal_conductivity": {"method": "Calculated by the harmonic theory of Allen and Feldman, in r²SCAN+rVV10 without spin, by our plane-wave PAW DFT code. That relaxed each cell's atoms again at its volume, to 0.003 eV/Å, and found its force constants by perturbation theory, at 500 eV and Γ. They were interpolated to 4×4×4 wavevectors, with the long-ranged forces of the Born charges. A mode's diffusivity sums its couplings to the others by the heat flux, and we gave that sum's delta function a Gaussian's standard deviation of 1.3 to 1.4 meV, which is four spacings of the lower half of the modes. The modes have Bose–Einstein statistics, and the structure is frozen at every temperature. Anharmonicity, the long free paths of sound waves, any electrons' heat and a film's interfaces are left out.", "known_error": "It usually reads low, and it failed its check on films. For about 55 bulk oxide glasses at room temperature, it gave a median 0.8 of the measured value, and 0.65 to 1.1 for eight in ten. About a quarter of those were measured as diffusivities, which we multiplied by our own heat capacities. For 19 oxide and nitride films the median was 0.8 too, but that range was 0.5 to 1.6, and it predicted the changes between one laboratory's films no better than assuming none. In–Zn and In–Ga–Zn oxides read 0.45 to 0.75, and no oxide of Hf or Zr could be checked. Other temperatures are nearly unchecked, and the cold values can be much lower still, as Si₃N₄'s was at 100 K.", "numerical_tests": "In tests on three to fourteen oxide cells each, other k-points, a higher cutoff or HSE06 moved the value at 300 K by under 2%. Twice the atoms moved Al₂O₃'s by 2%, and SiO₂'s by −1 ± 8%. VASP's force constants, with our own sum, agreed within 3% in two cells.", "at_300_k_w_per_m_k": 0.876, "its_standard_error_over_the_cells": 0.02, "by_cell_at_300_k_w_per_m_k": {"1": 0.94, "2": 0.939, "3": 0.899, "4": 0.87, "5": 0.804, "6": 0.806}, "thermal_diffusivity_at_300_k_mm2_per_s": 0.486, "by_temperature_w_per_m_k": {"100 K": 0.453, "150 K": 0.619, "200 K": 0.733, "250 K": 0.815, "300 K": 0.876, "400 K": 0.961, "500 K": 1.01, "600 K": 1.05}}, "minimum_thermal_conductivity": {"method": "Cahill and Pohl's formula, for comparison, with the speeds of sound from Voigt's averages of VASP's r²SCAN+rVV10 elastic constants. For those a learned potential proposed how the ions follow a strain.", "known_error": "For about 75 oxides and nitrides, the value at 300 K was a median 1.0 times the measured one, and 0.7 to 1.6 for eight in ten. Such cells' Young's moduli average about a fifth under the measured ones, so the speeds are probably a tenth low.", "longitudinal_and_transverse_speeds_km_per_s": [5.38, 3.27], "at_300_k_w_per_m_k": 0.99, "at_high_temperature_w_per_m_k": 1.1}, "thermodynamics": {"method": "Our harmonic sums over the same r²SCAN+rVV10 modes of our DFT code, at constant volume.", "known_error": "They weren't checked against measurements. They leave out anharmonicity, expansion, the glass transition and the configurational entropy.", "heat_capacity_j_per_g_k": {"100 K": 0.313, "150 K": 0.468, "200 K": 0.593, "250 K": 0.695, "300 K": 0.779, "400 K": 0.908, "500 K": 0.995, "600 K": 1.05}, "vibrational_entropy_at_300_k_j_per_k_and_mole_of_atoms": 16.2, "zero_point_energy_mev_per_atom": 96.4}, "vibrations": {"method": "Our sums over the same harmonic r²SCAN+rVV10 modes and Allen–Feldman diffusivities of our DFT code, with the cells pooled. A participation ratio is 1 where all atoms share a mode's energy equally.", "known_error": "They weren't checked against measurements. In four cells of various glasses, VASP's wavenumbers agreed within about 5 cm⁻¹ (root mean square). So small a cell describes the lowest band poorly, and overstates a localised mode's participation ratio.", "columns": ["per cent of the modes", "their mean diffusivity in mm²/s", "per cent of the conductivity at 300 K", "their mean participation ratio at Γ", "per cent of the infrared intensity at Γ, by the Born charges of every cell"], "by_wavenumber_per_cm": {"0 to 100": [8.0, 0.762, 19.8, 0.32, 0.4], "100 to 200": [14.5, 0.622, 28.3, 0.35, 1.4], "200 to 300": [12.5, 0.548, 20.1, 0.43, 1.6], "300 to 400": [12.5, 0.42, 13.7, 0.47, 4.1], "400 to 500": [11.9, 0.331, 9.0, 0.45, 11.4], "500 to 600": [4.9, 0.247, 2.3, 0.38, 2.8], "600 to 700": [4.2, 0.328, 2.1, 0.37, 2.0], "700 to 800": [6.6, 0.272, 2.2, 0.27, 5.7], "800 to 900": [4.2, 0.133, 0.6, 0.19, 3.4], "900 to 1000": [3.2, 0.076, 0.2, 0.09, 14.7], "1000 to 1100": [8.4, 0.176, 0.8, 0.19, 35.7], "1100 to 1200": [7.3, 0.262, 0.8, 0.23, 13.8], "1200 to 1300": [1.7, 0.23, 0.1, 0.09, 3.0]}}, "dielectric_response": {"method": "Perturbation theory in r²SCAN+rVV10 by our DFT code, on a shifted 2×2×2 mesh, with the ions' part from the harmonic modes at Γ. One soft mode can dominate that part in a cell, so these are medians over every cell.", "known_error": "These weren't themselves checked against measurements. In 356 oxide cells both constants were a median 2% above those of a method in VASP, whose static constant erred by about 25% against measured oxides. That one was 1.6 to 1.8 times too high for five of nine films with much La or Zr, and only 0.4 to 0.6 of the four highest measured constants, those of Nb₂O₅, SrTa₂O₆, LaLuO₃ and a bismuth borate.", "electronic_dielectric_constant": 2.22, "static_dielectric_constant": 5.21, "mean_born_charges_e": {"Na": 1.08, "O": -1.61, "Si": 3.15}}, "run_times": ["r²SCAN+rVV10 relaxation, perturbation theory with a field and Allen–Feldman sums in our DFT code, 6 runs (96 to 102 atoms): 337 to 531 s each on 16 vCPUs (AMD EPYC)."]}